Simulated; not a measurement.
{"formula": "BaSrMgSbP", "space_group": "Cmc2_1", "property": "relaxed structure and formation energy", "method": {"name": "r²SCAN+rVV10", "program": "dft", "known_error": "On compounds with a large volume per atom in our tests, it missed measured formation enthalpies by 0.06 eV per atom and volumes by 1.7% on average. Its competing phases and elements may have used any of our builds. Put on one zero, their energies agreed within 0.13 meV per atom in nine of ten, but about one magnetic run in fifty ended in another state."}, "notes": ["A learned potential took the relaxation's first steps, and DFT finished it. No distortion of lower symmetry was looked for, except any that an order of spins or orbitals brings, so the crystal may be unstable against one.", "The values with spin–orbit coupling rest on a further run, with no atom moved. All the others leave it out.", "The hull is built from a list of measured and predicted phases of these elements, in the same method. Most of those were relaxed by a learned potential and then loosely by DFT, which in a few left the potential's cell as it was.", "Our list of phases has no other structure of this formula, so none was compared.", "Without spin–orbit coupling, a narrow gap in r²SCAN+rVV10 of a compound of Sb, Te, Hg or Tl can be too wide as well as too narrow."], "values": {"formation_energy_eV_per_atom": -1.201, "energy_above_hull_meV_per_atom": 19, "cohesive_energy_eV_per_atom": 3.67, "band_gap_eV": 0.92, "gap_is_direct": false, "least_direct_gap_eV": 1.1, "density_g_per_cm3": 4.17, "volume_Å3_per_atom": 31.98, "magnetic_order": "none", "formation_energy_with_spin_orbit_eV_per_atom": -1.202, "band_gap_with_spin_orbit_eV": 0.87, "least_direct_gap_with_spin_orbit_eV": 1.02, "dimensions_of_bonding": 3, "is_polar": true, "nearest_neighbours_Å": {"Mg–P": 2.63, "Mg–Sb": 2.99, "Sr–P": 2.99, "Ba–P": 3.17}, "neighbours": {"Ba": "3 P (1 at 3.17 and 2 at 3.29 Å) and 2 Sb at 3.53 Å [BaP₃, with angles of 88 and 120°]", "Sr": "1 P at 2.99 Å and 4 Sb (2 at 3.34 and 2 at 3.35 Å) [1 more P at 3.90 Å]", "Mg": "2 P at 2.63 Å (121° apart) and 2 Sb at 2.99 Å [MgP₂Sb₂ tetrahedron, angles 102 to 121°]", "Sb": "2 Mg at 2.99 Å (120° apart), 4 Sr (2 at 3.34 and 2 at 3.35 Å) and 2 Ba at 3.53 Å", "P": "2 Mg at 2.63 Å (121° apart), 1 Sr at 2.99 Å and 3 Ba (1 at 3.17 and 2 at 3.29 Å)"}, "shortest_distances_of_other_pairs_Å": {"Sr–Mg": 3.47, "Ba–Mg": 3.65}, "lowest_mixture_of_other_formulas": [{"formula": "SrMg2P2", "space_group": "P-3m1", "share_of_atoms": 0.5, "formation_energy_eV_per_atom": -1.156, "structure_is_by_analogy": true}, {"formula": "Ba3Sb2", "space_group": "Pnma", "share_of_atoms": 0.333, "formation_energy_eV_per_atom": -1.299, "structure_is_from": "our own calculations"}, {"formula": "Sr3Sb2", "space_group": "Pnma", "share_of_atoms": 0.167, "formation_energy_eV_per_atom": -1.257, "structure_is_by_analogy": true}], "energy_above_that_mixture_meV_per_atom": 19}, "structure": {"cell": {"a": 4.579, "b": 17.342, "c": 8.055}, "sites": [["Ba", "4a", 0, 0.2185, 0], ["Sr", "4a", 0, 0.0365, 0.3668], ["Mg", "4a", 0, 0.4062, 0.2059], ["Sb", "4a", 0, 0.4329, 0.572], ["P", "4a", 0, 0.1592, 0.6277]], "relaxed_in": "r²SCAN+rVV10", "before_relaxation": {"source": "a calculated one from the Open Quantum Materials Database", "space_group": "Cmc2_1", "cell": {"a": 4.59, "b": 17.473, "c": 8.144}, "sites": [["Ba", "4a", 0, 0.2178, 0], ["Sr", "4a", 0, 0.0379, 0.371], ["Mg", "4a", 0, 0.4055, 0.2082], ["Sb", "4a", 0, 0.4336, 0.5738], ["P", "4a", 0, 0.1605, 0.6292]]}}, "notes_on_the_results": {"notes": ["Through its 3 P, Ba shares corners with 6 Ba (Ba–P–Ba 88 to 95°). That count leaves out Sr, Mg and Sb.", "The formation energy is relative to bcc Ba, fcc Sr (ferromagnetic in r²SCAN+rVV10, unlike the real metal; the moments lower that metal by about 8 meV per Sr atom), hcp Mg, rhombohedral Sb and black P (measured enthalpies usually start from red P or else from white P, which lies higher).", "No moments survive from a start with parallel spins.", "The band gap is indirect, from Γ to the zone-boundary point k = (0, 1, 0). The least direct gap lies at the zone-boundary point k = (0, 1, 0). Here k is in the reciprocal axes of the conventional cell."]}, "run_times": {"relaxation_and_ground_state": ["The learned potential PET-MAD, first guess at the structure, which DFT may not use (10 atoms): 12 s on 4 vCPUs (Intel Xeon).", "r²SCAN+rVV10 single point, 3 runs (10 atoms): from 16 s (48 k-points) to 25 s (144 k-points) on 4 vCPUs (AMD EPYC), summing to 64 s.", "r²SCAN+rVV10 relaxation (10 atoms, 60 k-points, 5 steps): 15 s on 16 vCPUs (AMD EPYC).", "r²SCAN+rVV10 single point with band energies (10 atoms, 80 k-points, bands at 102 k-points): 14 s on 16 vCPUs (AMD EPYC).", "r²SCAN+rVV10 single point with band energies (10 atoms, 80 k-points, bands at 22 k-points): 28 s on 4 vCPUs (AMD EPYC).", "r²SCAN+rVV10+SOC single point with band energies (10 atoms, 48 k-points, bands at 12 k-points): 20 s on 16 vCPUs (AMD EPYC).", "Together these used 20 vCPU-minutes."]}}